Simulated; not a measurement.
{"formula": "Cs3K2OsO6", "space_group": "C2/m", "property": "relaxed structure and formation energy", "method": {"name": "r²SCAN", "program": "dft", "known_error": "On oxides and halides in our tests, it missed measured formation enthalpies by 0.07 eV per atom and volumes by 1% on average. Its competing phases and elements may have used any of our builds. Put on one zero, their energies agreed within 0.13 meV per atom in nine of ten, but about one magnetic run in fifty ended in another state."}, "notes": ["A learned potential took the relaxation's first steps, and DFT finished it. No distortion of lower symmetry was looked for, except any that an order of spins or orbitals brings, so the crystal may be unstable against one.", "The values with spin–orbit coupling rest on a further run, with no atom moved and the spins started along c. All the others leave it out.", "The hull is built from a list of measured and predicted phases of these elements, in the same method. Most of those were relaxed by a learned potential and then loosely by DFT, which in a few left the potential's cell as it was.", "In our tests the cohesive energies of 22 transition metals missed by 0.4 eV per atom on average, and a compound carries its elements' errors in proportion.", "A label such as Cs1 counts that element's sites, in the structure's order.", "The formation energy is relative to bcc Cs, bcc K, hcp Os and O₂ molecules.", "Our list of phases has no other structure of this formula, so none was compared.", "Without a U, r²SCAN can turn an insulating oxide or halide with moments into a metal.", "The magnetic orders were compared without spin–orbit coupling, which is strong on Os, and can change which is lowest.", "r²SCAN can give a metal moments that are too large, or that the real one lacks, and can choose the wrong order."], "caution": "Some of these results are doubtful; see the notes after them.", "values": {"formation_energy_eV_per_atom": -1.488, "energy_above_hull_meV_per_atom": 12, "cohesive_energy_eV_per_atom": 3.9, "band_gap_eV": 0.0, "states_at_fermi_level_per_eV_per_atom": 0.28, "unenhanced_sommerfeld_coefficient_mJ_per_K2_per_mol_of_atoms": 0.66, "density_g_per_cm3": 5.42, "volume_Å3_per_atom": 19.47, "magnetic_order": "ferromagnetic", "kind_of_order_is_decided_in_this_method": false, "net_moment_μB_per_formula_unit": 1.0, "formation_energy_with_spin_orbit_eV_per_atom": -1.493, "band_gap_with_spin_orbit_eV": 0.0, "states_at_fermi_level_with_spin_orbit_per_eV_per_atom": 0.34, "dimensions_of_bonding": 3, "is_polar": false, "nearest_neighbours_Å": {"Os–O": 1.9, "K–O": 2.73, "Cs–O": 2.83}, "neighbours": {"Cs1": "6 O (4 at 2.86 and 2 at 3.43 Å)", "Cs2": "6 O (2 at 2.83, 2 at 2.87 and 2 at 3.47 Å)", "K": "6 O (2 at 2.73, 2 at 2.77 and 2 at 2.78 Å)", "Os": "6 O (4 at 1.90 and 2 at 1.93 Å) [OsO₆ octahedron]", "O1": "1 Os at 1.93 Å, 2 K at 2.78 Å and 3 Cs (2 at 2.83 and 1 at 3.43 Å)", "O2": "1 Os at 1.90 Å, 2 K at 2.73 and 2.77 Å and 3 Cs (1 at 2.86, 1 at 2.87 and 1 at 3.47 Å)"}, "shortest_distances_of_other_pairs_Å": {"Cs–Cs": 3.72, "K–K": 3.75, "K–Os": 3.77, "Cs–K": 3.82, "Cs–Os": 3.86}, "lowest_mixture_of_other_formulas": [{"formula": "Cs4OsO6", "space_group": "R-3c", "share_of_atoms": 0.458, "formation_energy_eV_per_atom": -1.541, "structure_is_from": "Alexandria"}, {"formula": "K4OsO5", "space_group": "P-1", "share_of_atoms": 0.417, "formation_energy_eV_per_atom": -1.57, "structure_is_by_analogy": true}, {"formula": "Cs2O", "space_group": "R-3m", "share_of_atoms": 0.125, "formation_energy_eV_per_atom": -1.115, "structure_is_from": "the Materials Project"}], "energy_above_that_mixture_meV_per_atom": 12}, "structure": {"cell": {"a": 6.53, "b": 11.301, "c": 6.679, "beta": 108.57}, "sites": [["Cs", "2a", 0, 0, 0], ["Cs", "4g", 0, 0.3295, 0], ["K", "4h", 0, 0.1659, 0.5], ["Os", "2d", 0, 0.5, 0.5], ["O", "4i", 0.3202, 0, 0.6809], ["O", "8j", 0.1773, 0.3804, 0.668]], "relaxed_in": "r²SCAN", "before_relaxation": {"source": "a calculated one from the Alexandria database", "space_group": "C2/m", "cell": {"a": 6.621, "b": 11.49, "c": 6.757, "beta": 108.35}, "sites": [["Cs", "2a", 0, 0, 0], ["Cs", "4g", 0, 0.3316, 0], ["K", "4h", 0, 0.1664, 0.5], ["Os", "2d", 0, 0.5, 0.5], ["O", "4i", 0.3202, 0, 0.6802], ["O", "8j", 0.1778, 0.381, 0.6704]]}}, "notes_on_the_results": {"notes": ["The states at the Fermi level are averaged over about 0.1 eV. Its bands overlap so little that this average may be what gives it most of them, so they and the Sommerfeld coefficient are only rough.", "The magnetic order is undecided, since the lowest states are too close to rank with confidence.", "It has no gap, as the valence and conduction bands overlap, by at least 0.03 eV.", "With spin–orbit coupling any gap is at most 0.05 eV."]}, "run_times": {"relaxation_and_ground_state": ["The learned potential PET-MAD, first guess at the structure, which DFT may not use (12 atoms): 9 s on 4 vCPUs (AMD EPYC).", "r²SCAN single point, 2 runs (12 atoms): 8 s (36 k-points, spin-polarised) and 13 s (5×5×5 k-mesh, light settings) on 4 vCPUs (AMD EPYC).", "r²SCAN single point, 14 runs (spin-polarised): from 5 s (12 atoms, 150 k-points, light settings) to 70 s (24 atoms, 256 k-points) on 16 vCPUs, summing to 4.3 min.", "r²SCAN relaxation (12 atoms, 180 k-points, spin-polarised, 6 steps): 14 s on 16 vCPUs (AMD EPYC).", "r²SCAN single point with band energies, 5 runs (12 atoms, 8×8×8 k-mesh, spin-polarised): from 16 s (bands at 22 k-points) to 52 s (bands at 276 k-points) on 16 vCPUs, summing to 2.9 min.", "r²SCAN single point with density of states (12 atoms, 84 k-points, 672-point k-mesh for the density of states, spin-polarised): 11 s on 16 vCPUs (AMD EPYC).", "r²SCAN+SOC single point with density of states (12 atoms, 84 k-points, 672-point k-mesh for the density of states): 3.9 min on 16 vCPUs (Intel Xeon).", "r²SCAN+SOC single point with band energies (12 atoms, 84 k-points, bands at 19 k-points): 20 s on 16 vCPUs (AMD EPYC).", "Together these used 3.2 vCPU-hours."]}}